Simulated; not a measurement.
{"material": "ZrO2 with Sr on 6.25% of the cation sites and compensating vacancies on 3.12% of the O sites, as a (111) film at -2% biaxial strain", "series": ["ZrO2 with n Sr on cation sites and n anion vacancies, in a cell of 32 formula units, as a (111) film at -2% strain: the number n changes", "Fluorite oxides with 2 Sr on cation sites and 2 anion vacancies, in a cell of 32 formula units, as a (111) film at -2% strain: the host changes", "ZrO2 with 2 Sr on cation sites and 2 anion vacancies, in a cell of 32 formula units, as a (111) film: the strain changes", "ZrO2 with 2 X on cation sites and 2 anion vacancies, in a cell of 32 formula units, as a (111) film at -2% strain: the element X changes"], "method": "Plane-wave PAW DFT in our DFT code, with static nuclei, in a neutral periodic cell of 32 formula units, Zr30Sr2O62. Structures were searched with the learned potential PET-MAD, which also proposed the steps, and relaxed on r²SCAN+rVV10's forces at the k-point (¼, ¼, ¼). Values in r²SCAN, PBEsol and LDA are each relaxed again in that functional, on its own lattice, and HSE06's are single points on the r²SCAN+rVV10 structures. Energies, gaps and charges are taken on four k-points that include Γ, after a search for lower electronic states, which also tries spin in the main method, and in the others if the gap is narrow. A gap is between the last filled and the first empty level there, a defect's included. The smooth cutoff is centred at 570 eV, or 510 eV in HSE06. The film is a bulk cell with no surfaces, whose plane is held at this strain from the same composition's stress-free polar phase (positive is tensile). It can stretch and shear out of that plane. The polar phase's long axis is a, its polar and spacer layers alternate along b, and its polar axis is c. Space groups are those of the pure oxides. Each phase was tested for a plateau by relaxing its atoms further, towards 0.001 eV/Å, and then its cell if they moved, and any fall of over 0.5 meV per formula unit was kept. The cations are in one fixed quasi-random arrangement. Coordinations are Hoppe's effective ones, with their weighted bond lengths. PET-MAD tried each compensating vacancy or guest anion on each site in turn, separately in each stress-free phase. With several such vacancies that reaches only a few of their arrangements, so a phase's lowest one may lie several to tens of meV per formula unit under the one that is given. The search for the tetragonal phase leans against forms in which Hf and Zr lose their eighth bond, and of two searches for a sevenfold phase, one that keeps it whole is preferred to one that half collapses. Each rival phase is clamped to the same plane, in the lowest of the orientations that fit it best. The polar phase has the film's named orientation, and is listed again in its own lowest one, which is the fair match for its rivals. Lattices are in the first one's axes. The orientations that are tried follow the pure phase's shape and symmetry, so with dopants or vacancies an untried one can lie lower. The other methods keep the main one's orientations, which needn't be their lowest, as the functionals differ in how far they favour a denser one. A phase that wasn't found may last in an orientation that fits less well. Two cells' levels are lined up by the mean electrostatic potential at their O atoms. There is no vibrational, surface or interface energy.", "known_errors": ["The checks against measurements give mean differences, for r²SCAN+rVV10 unless another method is named. Our marks were set beforehand. A value's is in brackets, and changes between compositions or stresses have to be within 50% of their size, with 80% going the right way.", "The polar phase's lattice constants, against measured ones of HfO2 with Ce, Y or Zr and of ZrO2: 0.6% off on 16 values (mark 1%). This met our marks.", "The HSE06 gap, against a film of Hf0.5Zr0.5O2: 6% too high on 1 value (mark 10%). This met our marks.", "The tetragonal phase's energy over the monoclinic's at 0 K, against the heats of that change in hot HfO2 and ZrO2: 28% too high on 2 values (mark 30%); the change is 98% off. This missed our marks.", "Whether the dopants with which one lab found a high remanent polarisation (Y, La, Sr, Ba, Nd, Sm and Er) favour polar over monoclinic HfO2, at 6.25%, more than those with a low one (Al, Ga, In, Mg, Co and Ni): 42 of 42 pairs go the right way. This met our marks. The order within either group wasn't tested.", "Which way HfO2's phases move with more Y, Sr, Ba, Mg or Ce, against experiment: 5 of 6 go the right way. This met our marks. The wrong one is Mg's.", "Other dopants weren't checked, nor the effects of vacancies or strain.", "VASP's r²SCAN+rVV10 differs by 6% on 23 energies (of 36 meV per formula unit on average).", "In undoped crystals, on 33 energies (of 47 meV per formula unit on average), the differences from the RPA are 6% for r²SCAN+rVV10, 33% for r²SCAN, 13% for PBEsol, 35% for LDA and 50% for HSE06.", "A doped cell's stress-free phases are searched twice, the second time harder. So a lower form may remain.", "Another quasi-random arrangement of the dopants changed 84 energies between phases by 24% on average, and 28 meV per formula unit at most."], "energy_over_the_polar_phase_meV_per_formula_unit": {"tetragonal (P4₂/nmc)": {"methods_agree_on_the_sign": "yes"}, "best-oriented polar": {"r²SCAN+rVV10": 0.0, "r²SCAN": 0.0, "PBEsol": 0.0, "LDA": 0.0, "HSE06": 0.0, "methods_agree_on_the_sign": "too close to tell"}}, "lowest_of_these": {"r²SCAN+rVV10": "tetragonal", "r²SCAN": "tetragonal", "PBEsol": "tetragonal", "LDA": "tetragonal", "HSE06": "tetragonal", "note": "In r²SCAN+rVV10 a cell that isn't counted as its phase lies lower still: the antipolar start's end."}, "changes": {"from": "ZrO2 with Sr on 6.25% of the cation sites and compensating vacancies on 3.12% of the O sites, as a (111) film at 0% biaxial strain", "the tetragonal (P4₂/nmc) phase's energy over that of the polar phase in the film's named orientation, in meV per formula unit": {"r²SCAN+rVV10": -20.4, "r²SCAN": -25.9, "PBEsol": -19.6, "LDA": -14.8, "HSE06": -20.5, "methods_agree_on_the_sign": "yes"}, "the best-oriented polar phase's energy over that of the polar phase in the film's named orientation, in meV per formula unit": {"r²SCAN+rVV10": 0.0, "r²SCAN": 0.0, "PBEsol": 0.0, "LDA": 0.0, "HSE06": 0.0, "methods_agree_on_the_sign": "too close to tell"}, "the polar phase's gap, in eV": {"r²SCAN+rVV10": 0.16, "r²SCAN": 0.14, "PBEsol": 0.15, "LDA": 0.3, "HSE06": 0.18, "methods_agree_on_the_sign": "yes"}, "the polar phase's last filled and first empty levels, in eV": {"HSE06": [0.0, 0.18]}}, "phases": {"polar orthorhombic (Pca2₁)": {"search": "PET-MAD relaxed 17 starts, of which 17 kept this phase, and r²SCAN+rVV10 refined 1.", "r²SCAN+rVV10": {"a_b_c_A": [5.253, 5.042, 5.113], "angles_deg": [88.2, 88.4, 88.4], "volume_per_cation_site_A3": 33.82, "by_element": {"Sr": {"coordination": 6.6, "bond_A": 2.453, "bader_charge_e": 1.6}, "Zr": {"coordination": 6.5, "bond_A": 2.126, "bader_charge_e": 2.68}, "O": {"coordination": 3.3, "bond_A": 2.129, "bader_charge_e": -1.35}}, "mean_anion_shifts_from_fluorite_A": {"tetragonal_along_a": 0.347, "polar_along_c": 0.267, "antipolar_along_c": 0.26}, "mean_stress_in_the_plane_GPa": -6.7, "rms_shift_from_the_pure_phase_A": 0.21}, "r²SCAN": {"a_b_c_A": [5.268, 5.055, 5.129], "angles_deg": [88.2, 88.4, 88.4]}, "PBEsol": {"a_b_c_A": [5.238, 5.036, 5.104], "angles_deg": [88.1, 88.4, 88.4]}, "LDA": {"a_b_c_A": [5.16, 5.026, 5.074], "angles_deg": [87.8, 88.6, 88.5]}, "gap_eV": {"r²SCAN+rVV10": 4.1, "r²SCAN": 4.13, "PBEsol": 3.64, "LDA": 3.76, "HSE06": 5.22}, "lowest_sites_found": [{"what": "anion vacancy", "bonded_sites": ["Sr", "Zr", "Zr"], "nearest_dopant_A": 2.0, "nearest_vacancy_A": 6.8}, {"what": "anion vacancy", "bonded_sites": ["Sr", "Zr", "Zr"], "nearest_dopant_A": 2.1, "nearest_vacancy_A": 6.8}]}, "monoclinic (P2₁/c)": {"search": "PET-MAD relaxed 2 starts, of which 0 kept this phase, and r²SCAN+rVV10 refined 1.", "not_found": "In r²SCAN+rVV10 it relaxed to a structure nearer to the tetragonal phase. It ended 0.30 Å rms from the pure tetragonal phase, with 0 atoms over 0.7 Å from its sites, and 39% of the way to the monoclinic phase. That end lies at -9.3 meV per formula unit from the polar phase."}, "antipolar orthorhombic (Pbca)": {"search": "PET-MAD relaxed 6 starts, of which 0 kept this phase, and r²SCAN+rVV10 refined 1.", "not_found": "In r²SCAN+rVV10 it distorted past our own limits for counting it as that phase. It ended 0.34 Å rms from the pure antipolar phase, with 5 atoms over 0.7 Å from its sites, and 22% of the way to another variant of it. That end lies at -33.4 meV per formula unit from the polar phase."}, "tetragonal (P4₂/nmc)": {"search": "PET-MAD relaxed 19 starts, of which 19 kept this phase, and r²SCAN+rVV10 refined 4.", "r²SCAN+rVV10": {"a_b_c_A": [5.119, 5.166, 5.122], "angles_deg": [86.8, 89.8, 88.6], "volume_per_cation_site_A3": 33.8, "by_element": {"Sr": {"coordination": 7.8, "bond_A": 2.453, "bader_charge_e": 1.59}, "Zr": {"coordination": 6.7, "bond_A": 2.147, "bader_charge_e": 2.69}, "O": {"coordination": 3.4, "bond_A": 2.156, "bader_charge_e": -1.35}}, "mean_stress_in_the_plane_GPa": -2.8, "rms_shift_from_the_pure_phase_A": 0.23, "share_of_Hf_and_Zr_with_eight_bonds_of_those_that_vacancies_allow": 0.71}, "r²SCAN": {"a_b_c_A": [5.147, 5.271, 5.177], "angles_deg": [85.4, 89.2, 87.4]}, "PBEsol": {"a_b_c_A": [5.107, 5.154, 5.111], "angles_deg": [86.8, 89.7, 88.6]}, "LDA": {"a_b_c_A": [5.066, 5.083, 5.06], "angles_deg": [87.3, 89.8, 88.9]}, "gap_eV": {"r²SCAN+rVV10": 4.45, "r²SCAN": 4.32, "PBEsol": 3.94, "LDA": 3.97, "HSE06": 5.6}, "last_filled_and_first_empty_levels'_shifts_from_the_polar_phase_eV": {"HSE06": [-0.05, 0.33]}, "lowest_sites_found": [{"what": "anion vacancy", "bonded_sites": ["Zr", "Zr", "Zr", "Zr"], "nearest_dopant_A": 4.1, "nearest_vacancy_A": 5.3}, {"what": "anion vacancy", "bonded_sites": ["Zr", "Zr", "Zr", "Zr"], "nearest_dopant_A": 4.1, "nearest_vacancy_A": 5.3}]}, "best-oriented polar": {"search": "PET-MAD relaxed 22 starts, of which 22 kept this phase, and r²SCAN+rVV10 refined 4.", "r²SCAN+rVV10": {"a_b_c_A": [5.253, 5.042, 5.113], "angles_deg": [88.2, 88.4, 88.4], "volume_per_cation_site_A3": 33.82, "by_element": {"Sr": {"coordination": 6.6, "bond_A": 2.453, "bader_charge_e": 1.6}, "Zr": {"coordination": 6.5, "bond_A": 2.126, "bader_charge_e": 2.68}, "O": {"coordination": 3.3, "bond_A": 2.129, "bader_charge_e": -1.35}}, "mean_stress_in_the_plane_GPa": -6.7}, "r²SCAN": {"a_b_c_A": [5.268, 5.055, 5.129], "angles_deg": [88.2, 88.4, 88.4]}, "PBEsol": {"a_b_c_A": [5.238, 5.036, 5.104], "angles_deg": [88.1, 88.4, 88.4]}, "LDA": {"a_b_c_A": [5.16, 5.027, 5.075], "angles_deg": [87.7, 88.6, 88.5]}, "gap_eV": {"r²SCAN+rVV10": 4.1, "r²SCAN": 4.13, "PBEsol": 3.64, "LDA": 3.76, "HSE06": 5.22}, "last_filled_and_first_empty_levels'_shifts_from_the_polar_phase_eV": {"HSE06": [0.0, 0.0]}}, "non-polar orthorhombic (Pbcn)": {"not_found": "It wasn't found without stress, so it wasn't tried as a film."}}, "r²SCAN+rVV10_structure_of_the_polar_phase": {"cell_A": [[10.504, 0.152, 0.162], [0.129, 10.082, 0.162], [0.129, 0.152, 10.224]], "fractional_positions": {"Sr": "0.9974 0.9852 0.9998; 0.2505 0.4921 0.2414", "Zr": "0.0179 0.0112 0.4988; 0.9819 0.2462 0.2455; 0.9809 0.2468 0.7489; 0.0093 0.5205 0.0013; 0.0203 0.5095 0.4996; 0.9949 0.7458 0.2567; 0.9873 0.7347 0.7321; 0.2342 0.0181 0.2518; 0.2339 0.0085 0.7481; 0.2567 0.2331 0.9793; 0.2641 0.2388 0.5034; 0.2348 0.5096 0.7531; 0.2685 0.7490 0.0002; 0.2708 0.7425 0.4971; 0.5148 0.0086 0.0002; 0.5180 0.0050 0.5024; 0.4928 0.2293 0.2590; 0.4824 0.2428 0.7449; 0.4998 0.5051 0.9927; 0.5136 0.5097 0.4999; 0.4864 0.7406 0.2498; 0.4845 0.7433 0.7478; 0.7458 0.0116 0.2457; 0.7367 0.0158 0.7484; 0.7614 0.2457 0.9993; 0.7680 0.2422 0.4988; 0.7537 0.5137 0.2692; 0.7337 0.5106 0.7559; 0.7394 0.7367 0.0214; 0.7655 0.7476 0.5076", "O": "0.1421 0.1653 0.1314; 0.1153 0.1556 0.3768; 0.1288 0.1449 0.6243; 0.1212 0.1609 0.8670; 0.0448 0.4173 0.1739; 0.1738 0.4034 0.4479; 0.0647 0.4191 0.6905; 0.1837 0.4214 0.9450; 0.1211 0.6722 0.1144; 0.1223 0.6521 0.3805; 0.1351 0.6458 0.6220; 0.1110 0.6543 0.8697; 0.0711 0.9237 0.2219; 0.1932 0.9220 0.4464; 0.0609 0.9143 0.6966; 0.1969 0.9142 0.9244; 0.3842 0.1270 0.1212; 0.3698 0.1089 0.3723; 0.3852 0.1067 0.6232; 0.3686 0.1019 0.8692; 0.4262 0.3440 0.4256; 0.3123 0.3398 0.6792; 0.4195 0.3453 0.9122; 0.3942 0.6331 0.1135; 0.3800 0.6143 0.3794; 0.3822 0.6062 0.6277; 0.3618 0.6122 0.8725; 0.3291 0.8604 0.1736; 0.4387 0.8477 0.4242; 0.3206 0.8426 0.6752; 0.4454 0.8465 0.9220; 0.6316 0.1377 0.1266; 0.6241 0.1411 0.3781; 0.6328 0.1481 0.6241; 0.6101 0.1447 0.8768; 0.4704 0.3947 0.1615; 0.6683 0.4015 0.4203; 0.5684 0.4135 0.6817; 0.6710 0.4109 0.9289; 0.6303 0.6117 0.1369; 0.6252 0.6482 0.3808; 0.6336 0.6441 0.6297; 0.6119 0.6482 0.8808; 0.5925 0.8881 0.1606; 0.6880 0.9088 0.4200; 0.5743 0.9088 0.6743; 0.7041 0.9130 0.9267; 0.8771 0.1256 0.1298; 0.8695 0.1071 0.3763; 0.8842 0.1112 0.6230; 0.8563 0.1243 0.8665; 0.7897 0.3474 0.1760; 0.9198 0.3566 0.4159; 0.8150 0.3484 0.6692; 0.9195 0.3640 0.9195; 0.8772 0.6155 0.1312; 0.8729 0.6175 0.3819; 0.8814 0.6036 0.6295; 0.8640 0.6480 0.8835; 0.8397 0.8557 0.1564; 0.9378 0.8406 0.4460; 0.8191 0.8453 0.6822"}}, "notes_on_the_results": {"doubts": ["Of the Hf and Zr that could have eight bonds in the tetragonal cell, fewer keep them in r²SCAN (22%) than in r²SCAN+rVV10 (71%). So that cell has distorted there, and part of the difference between the functionals is one of structure."]}, "run_times": ["one phase's search with PET-MAD, and its r²SCAN+rVV10 relaxations in our DFT code, 5 runs (94 atoms): 1,085 to 2,612 s each on 4 vCPUs (AMD EPYC).", "one phase's search with PET-MAD, and its r²SCAN+rVV10 relaxations in our DFT code, 5 runs (94 atoms): 1,723 to 3,641 s each on 8 vCPUs (AMD EPYC).", "tighter r²SCAN+rVV10 relaxations of the phases in our DFT code, 4 runs (94 atoms): 46 to 90 s each on 8 vCPUs (AMD EPYC, AMD EPYC 9755).", "one phase's r²SCAN+rVV10 relaxations in our DFT code as a clamped film, with starts and steps from PET-MAD, 5 runs (94 atoms): 100 to 675 s each on 8 vCPUs (AMD EPYC, AMD EPYC 9755, Intel Xeon).", "r²SCAN+rVV10 single points in our DFT code, with a search for lower electronic states and Bader charges (94 atoms): 1,582 s on 8 vCPUs (AMD EPYC 9755).", "the phases, bands and saddle relaxed again in r²SCAN, in our DFT code, with steps from PET-MAD (94 atoms): 563 s on 8 vCPUs (AMD EPYC 9755).", "tighter r²SCAN relaxations of the phases in our DFT code (94 atoms): 349 s on 8 vCPUs (AMD EPYC 9755).", "r²SCAN single points in our DFT code, with a search for lower electronic states (94 atoms): 548 s on 8 vCPUs (AMD EPYC 9755).", "the phases, bands and saddle relaxed again in PBEsol, in our DFT code, with steps from PET-MAD (94 atoms): 483 s on 8 vCPUs (AMD EPYC 9755).", "tighter PBEsol relaxations of the phases in our DFT code (94 atoms): 231 s on 8 vCPUs (AMD EPYC 9755).", "PBEsol single points in our DFT code, with a search for lower electronic states (94 atoms): 125 s on 8 vCPUs (AMD EPYC 9755).", "the phases, bands and saddle relaxed again in LDA, in our DFT code, with steps from PET-MAD (94 atoms): 767 s on 8 vCPUs (AMD EPYC 9755).", "tighter LDA relaxations of the phases in our DFT code (94 atoms): 95 s on 8 vCPUs (AMD EPYC 9755).", "LDA single points in our DFT code, with a search for lower electronic states (94 atoms): 97 s on 8 vCPUs (AMD EPYC 9755).", "HSE06 single points in our DFT code, with a search for lower electronic states (94 atoms): 41 s on one H100."]}